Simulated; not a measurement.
{"formula": "C16H14Cl2N4OZn", "space_group": "P-1", "property": "Bader charges", "method": {"name": "r²SCAN+rVV10, with Bader's analysis of an all-electron density by linearised augmented plane waves (LAPW), on the structure that was relaxed by PAW", "program": "dft", "known_error": "We give no figure for the error by LAPW, which is used since the crystal has a C–C bond under 1.3 Å. How the electrons of a short C–C bond, triple or double, are divided between its two carbons is sensitive to the method and the basis, so those carbons' own charges are less sure than an element's mean."}, "notes": ["Sites are numbered by element in the order of the structure's list, and are given only where an element's atoms differ by 0.05 e or more.", "A Bader charge is not an oxidation state: in a salt it's usually smaller, and in an alloy it also counts how the atoms share the space.", "Our own script averages the atoms' charges, and gives any maximum of the density on a bond between two like atoms of a non-metal or metalloid to those atoms.", "The remaining notes are on the crystal's structure and ground state.", "In a crystal of molecules, the gap in r²SCAN+rVV10 was typically 35 to 45% narrower than by G₀W₀ in our tests."], "values": {"mean_charges_e": {"Zn": 1.23, "C": 0.21, "O": -1.13, "N": -0.83, "H": 0.09, "Cl": -0.69}, "charges_of_unlike_sites_e": {"C1": -0.01, "C2": -0.35, "C3": 0.58, "C4": 0.0, "C5": -0.01, "C6": 0.5, "C7": 0.45, "C8": 0.01, "C9": -0.02, "C10": 0.45, "C11": 0.5, "C12": -0.01, "C13": 0.73, "C14": -0.02, "C15": 0.0, "C16": 0.52, "H1": 0.2, "H2": 0.08, "H3": 0.05, "H4": 0.14, "H5": 0.12, "H6": 0.03, "H7": 0.06, "H8": 0.07, "H9": 0.11, "H10": 0.14, "H11": 0.12, "H12": 0.1, "H13": 0.08, "H14": 0.05}, "mean_basin_volumes_Å3": {"Zn": 11.7, "C": 10.8, "O": 14.2, "N": 10.6, "H": 6.0, "Cl": 32.8}}, "structure": {"cell": {"a": 8.149, "b": 8.918, "c": 11.729, "alpha": 96.39, "beta": 96.25, "gamma": 103.82}, "sites": [["Zn", "2i", 0.1792, 0.1468, 0.1441], ["C", "2i", 0.1003, 0.6415, 0.2618], ["C", "2i", 0.1612, 0.5842, 0.3389], ["C", "2i", 0.2351, 0.5156, 0.4321], ["C", "2i", 0.2362, 0.0366, 0.4979], ["C", "2i", 0.2976, 0.1611, 0.5861], ["C", "2i", 0.3109, 0.8678, 0.0548], ["C", "2i", 0.3146, 0.5947, 0.7853], ["C", "2i", 0.3183, 0.031, 0.4001], ["C", "2i", 0.3785, 0.4849, 0.8373], ["C", "2i", 0.4291, 0.0777, 0.8493], ["C", "2i", 0.4439, 0.4602, 0.1523], ["C", "2i", 0.4462, 0.275, 0.5811], ["C", "2i", 0.449, 0.8474, 0.7154], ["C", "2i", 0.4609, 0.1476, 0.3904], ["C", "2i", 0.463, 0.8213, 0.0611], ["C", "2i", 0.4707, 0.7328, 0.5158], ["O", "2i", 0.3232, 0.6299, 0.5291], ["N", "2i", 0.3227, 0.9884, 0.1365], ["N", "2i", 0.4011, 0.3262, 0.1958], ["N", "2i", 0.4496, 0.7056, 0.767], ["N", "2i", 0.4832, 0.0195, 0.1951], ["H", "2i", 0.0461, 0.6918, 0.193], ["H", "2i", 0.1355, 0.4364, 0.4673], ["H", "2i", 0.1239, 0.9455, 0.5037], ["H", "2i", 0.1859, 0.6024, 0.7593], ["H", "2i", 0.1937, 0.8223, -0.0041], ["H", "2i", 0.2302, 0.1702, 0.6603], ["H", "2i", 0.2692, 0.9347, 0.3308], ["H", "2i", 0.3194, 0.4464, 0.4002], ["H", "2i", 0.3059, 0.3807, 0.8648], ["H", "2i", 0.2965, 0.0635, 0.8169], ["H", "2i", 0.3143, 0.8437, 0.6922], ["H", "2i", 0.3446, 0.509, 0.1156], ["H", "2i", 0.4926, 0.7287, 0.0069], ["H", "2i", 0.4959, 0.3677, 0.6529], ["Cl", "2i", 0.0085, 0.8369, 0.7354], ["Cl", "2i", 0.1066, 0.1896, 0.9625]], "relaxed_in": "r²SCAN+rVV10", "starting_structure": "a measured one from the Crystallography Open Database"}, "ground_state": {"method": "r²SCAN+rVV10", "program": "dft", "energy_above_hull_meV_per_atom": 321, "magnetic_order": "none"}, "notes_on_the_results": {"notes": ["The basins leave out 4% of the cell, where the density is under 0.001 electrons per bohr³."]}, "run_times": {"this_property": ["r²SCAN+rVV10 all-electron LAPW single point with Bader charges (76 atoms, 60 k-points): 16 min on 16 vCPUs (Intel Xeon)."]}}